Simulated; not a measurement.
{"formula": "Y3PdSn3", "space_group": "C2/m", "property": "orbital make-up of the electronic states", "method": {"name": "r²SCAN, with Löwdin's projections of the states", "program": "our DFT code", "known_error": "In our tests on 61 crystals, our DFT code and VASP agreed within 0.05 eV on a centre and 1 point on a share nine times in ten, but another choice of orbitals often changes a share by 10 to 60% of itself, and typically moves a centre by 0.1 eV, or by 0.3 for an early metal's d and 0.7 for a metal's p."}, "notes": ["Our DFT code projects the states on free atoms' orbitals, made orthogonal by Löwdin's method, and our own script averages over energy, so counts and shares are approximate.", "A shell's centre is the mean energy of the middle 80% of its filled states, over all its element's atoms, and its marks are the means around their 10% and 90% points. Its count includes its share of the bonds, so a formally empty shell has one too.", "Energies are from the Fermi level, and states are counted down to −12 eV, or −17 for Y 4d, Sn 5s and Sn 5p. A shell may have gaps between its marks, so its centre is a mean and needn't be a level. Weight in a distant band can pull a mark far out, and the centre too.", "Densities of states are of both spins, and are converged to about 5%, except beside narrow peaks and in dips. Those at the Fermi level are averaged over about 0.1 eV, so beside a steep edge they take in its tail.", "The rest of the states lies in shells that aren't named, such as most elements' outer s, or in no orbital, as between the atoms. Most metals' empty p shells aren't projected on, so their neighbours' counts and shares take in part of that weight.", "The d shell of Y is wide enough to take in part of the neighbours' states, so its weight in the filled states and at the Fermi level can be too high.", "These states are calculated without spin–orbit coupling, which would split Sn 5p."], "values": {"filled_shells": {"Y 4d": {"electrons_per_atom": 2.1, "centre_eV": -1.96, "lower_mark_eV": -6.3, "upper_mark_eV": -0.3}, "Pd 4d": {"electrons_per_atom": 9.3, "centre_eV": -3.35, "lower_mark_eV": -4.3, "upper_mark_eV": -2.0}, "Sn 5s": {"electrons_per_atom": 1.3, "centre_eV": -7.73, "lower_mark_eV": -9.2, "upper_mark_eV": -4.2}, "Sn 5p": {"electrons_per_atom": 3.0, "centre_eV": -2.53, "lower_mark_eV": -5.1, "upper_mark_eV": -0.8}}, "states_at_the_fermi_level_per_eV_per_atom": 0.45, "mean_states_per_eV_per_atom_in_ranges_from_the_fermi_level": {"−1.5 to 0 eV": 0.57, "−0.3 to 0 eV": 0.55, "0 to 0.3 eV": 0.38, "0 to 1.5 eV": 0.47}, "shares_at_the_fermi_level_percent": {"Y 4d": 62, "Sn 5p": 26, "Pd 4d": 6, "Sn 5s": 1, "the rest": 5}, "states_at_the_fermi_level_per_eV_per_atom_of_its_element": {"Y 4d": 0.65, "Pd 4d": 0.19, "Sn 5s": 0.012, "Sn 5p": 0.27}}, "structure": {"cell": {"a": 11.188, "b": 4.524, "c": 14.813, "beta": 109.14}, "sites": [["Y", "4i", 0.0314, 0, 0.3824], ["Y", "4i", 0.0957, 0, 0.9212], ["Y", "4i", 0.2377, 0, 0.2303], ["Pd", "4i", 0.2608, 0, 0.6092], ["Sn", "4i", 0.3609, 0, 0.4552], ["Sn", "4i", 0.3687, 0, 0.9237], ["Sn", "4i", 0.4756, 0, 0.7647]], "relaxed_in": "r²SCAN", "starting_structure": "a calculated one from the Alexandria database"}, "ground_state": {"method": "r²SCAN", "program": "our DFT code", "energy_above_hull_meV_per_atom": 11, "magnetic_order": "none"}, "notes_on_the_results": {"notes": ["Within 1.5 eV of the Fermi level the density of states, per eV and atom and averaged over about 0.1 eV, is highest (0.79) at −0.35 eV. It stays above half of that from −0.68 to +0.13 eV. Within 1.5 eV of the Fermi level it is lowest (0.31) at −0.75 eV."]}, "run_times": {"this_property": ["Our DFT code, r²SCAN single point with density of states (14 atoms, 9×9×9 k-mesh, 16×16×16 k-mesh for the density of states): 4.4 min on 16 vCPUs (AMD EPYC)."]}}